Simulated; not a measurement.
{"subject": "Diffusion of one V adatom on fcc Co(111)", "series": ["Adatoms on fcc Co(111), in which the adatom changes", "V adatoms on metals' close-packed faces, in which the substrate's metal changes"], "substrate": "The cell has Co₆₄ and one adatom, in 10.06 × 10.06 Å at 60°, and is 21.9 Å high. It was cut from the fcc crystal (a = 3.557 Å in RPBE), with close-packed rows along x, and its lowest 32 atoms are held. In RPBE the slab's moments of over 0.3 μB are all parallel. The clean slab was relaxed in each semilocal method, also from one random shake, which found nothing lower by over 0.02 eV. No other reconstruction was tried, whatever the real face does.", "method": {"RPBE": "Plane-wave PAW in the DFT code, with a cutoff of 420 eV (the middle of a smooth one), 3 × 3 k-points centred on Γ, Gaussian smearing of 0.15 eV extrapolated to zero, and a dipole correction. Spin is collinear, with a free moment. Each site and saddle is converged to 0.03 eV/Å on DFT's own forces, and each saddle's DFT curvature along its path is negative or nearly zero, unless a doubt says otherwise. Forces had an SCF tolerance of 1e-6 eV an atom, which is looser than the default. Each energy had the default, and the program's search for lower electronic states. In a magnetic slab that search keeps the order of the slab's moments.", "r²SCAN+rVV10": "Converged in the same way at its own lattice constant (-1.5%), with a cutoff of 510 eV. Its points began at RPBE's, and it had no search of its own for other sites or paths.", "search": "The learned potential PET-OMat-S v1.0.0, corrected to this case's 12 RPBE points, proposed the structures. From 6 unlike places it found 2 sites and traced 2 paths between sites, and 5 exchanges with one surface atom, of which DFT followed the lowest if it came within about 0.6 eV of the hops. Every energy here is DFT's, but which sites a saddle joins, and the stability of each point in other directions, rest on that corrected potential. An exchange that DFT didn't follow can still end far below the adatom's lowest site.", "left_out": "The energies have no zero-point or thermal part, and no spin–orbit coupling. The cell is neutral, and the surface has no defects but those named."}, "known_errors": ["Against 87 measured barriers on flat faces, mostly of metals, r²SCAN+rVV10's median error is 26% (0.08 eV), more often too high than too low, which misses our mark of 20%. Between cases that share an adatom or a substrate and differ by over 0.1 eV, it has the right order in 169 of 186 pairs, with a mean error of 47% of the mean difference. The measurements have errors too, and those of different laboratories sometimes differ severalfold. On the 67 that all three have, the median errors are 25% in r²SCAN+rVV10, 26% in PBEsol and 19% in RPBE.", "Against 26 measured adsorption energies of metal atoms, nearly all on metals, r²SCAN+rVV10's median error is 26% (0.53 eV; always guessing the measured median gives 15%), and it binds too strongly in 21. That misses our mark of 10%.", "A harder search from other starts, begun on another potential, was made for 24 random cases of this sort. It changed none of 31 barriers by over 0.03 eV, and 2 more had a value in only one of the searches. Rearranged structures are only met by chance, and it met one over 0.1 eV below the usual search's lowest in 1 of those cases. In one its lowest site was 1.6 eV (20%) higher.", "In 15 random cases on flat metals, two more layers with a finer k-mesh and more vacuum changed barriers by a mean of 0.01 eV (2% of their mean size) and at most 0.03 eV, and adsorption energies by a mean of 0.04 eV (1% or less of their mean size) and at most 0.14 eV. In 1 case the larger cell gave no barrier. In one more the two cells' lowest sites were unlike structures, 2.8 eV apart.", "In 11 random cases on flat metals, a wider cell changed barriers by a mean of 0.01 eV (3% of their mean size) and at most 0.07 eV, and adsorption energies by a mean of 0.04 eV (1% of their mean size) and at most 0.11 eV. In one more the two cells' lowest sites were unlike structures, 1.1 eV apart."], "meanings": "An adsorption energy is from the clean slab and the free atom, and is negative where the atom binds. A barrier for hopping is the highest saddle on the lowest route that was found from the adatom's lowest site to a copy of it, less that site's energy. A structure counts as rearranged, and not as a site, if an atom of the slab has left its place, or if the adatom lies over 2 Å below where it would touch the slab from above (by covalent radii).", "energies_eV": {"barrier for hopping, in the easiest direction": {"RPBE": 0.226, "r²SCAN+rVV10": 0.115}, "adsorption energy": {"RPBE": -4.042, "r²SCAN+rVV10": -4.31}}, "rates_per_second": {"about": "At 25, 100, 250 and 400 °C, for crossing one copy of that saddle from the site that its barrier counts from, by transition-state theory with no tunnelling or recrossing. Every method takes RPBE's prefactors, which treat the adatom alone, on a held slab, as a quantum harmonic oscillator. The prefactors haven't been checked against measurements, and an error of 0.1 eV in a barrier changes a rate 49-fold at 25 °C and 5.6-fold at 400 °C.", "hopping, in the easiest direction": {"prefactor": "3.4e12, 3.4e12, 3.4e12, 3.4e12 (from vibrations of 3.0, 3.0 and 5.9 THz at the site, and 2.8 and 5.7 THz across the saddle)", "note": "The barrier is under 3 kT from 250 °C in r²SCAN+rVV10. The motion is then no longer by separate hops, and the rate is only a scale.", "RPBE": "5.2e8, 3.0e9, 2.3e10, 6.9e10", "r²SCAN+rVV10": "3.9e10, 9.6e10, 2.7e11, 4.7e11"}}, "routes_in_RPBE": {"barrier for hopping, in the easiest direction": "Routes of this height span the whole plane. On the corrected potential one of them has 2 moves, of 1.5 and 1.4 Å, and advances by (-1.3, 2.2) Å."}, "sites_and_saddles_in_RPBE": {"lowest site": {"place": "an hcp hollow (above an atom of the second layer)", "nearest_neighbours_A": "2 Co at 2.23, 1 Co at 2.24", "height_over_the_clean_slab's_outermost_atom_A": 1.66, "most_displaced_atom_of_the_slab": "Co, by 0.07 Å", "adatom's_Bader_charge_e": 0.67, "adatom's_Hirshfeld_moment_muB_along_the_top_layer's": -2.16, "change_in_the_work_function_eV": -0.87, "atoms_around_the_adatom_A": "V 0.00 0.00 0.00; Co -1.31 0.76 -1.64; Co 0.00 -1.52 -1.64; Co 1.32 0.76 -1.64; Co -2.50 -1.44 -1.62; Co 0.00 2.89 -1.62; Co 2.50 -1.44 -1.62; Co 0.00 0.00 -3.63; Co -3.78 0.73 -1.66; Co -2.52 2.91 -1.66; Co -1.26 -3.63 -1.66; Co 1.26 -3.63 -1.66; Co 2.52 2.91 -1.66; Co 3.78 0.73 -1.66"}, "saddle of the hop": {"energy_over_the_lowest_site_eV": 0.226, "place": "0.3 Å from an fcc hollow (above no atom of the second layer)", "nearest_neighbours_A": "2 Co at 2.22, 1 Co at 2.42", "height_over_the_clean_slab's_outermost_atom_A": 1.73, "most_displaced_atom_of_the_slab": "Co, by 0.07 Å", "adatom's_Bader_charge_e": 0.66, "adatom's_Hirshfeld_moment_muB_along_the_top_layer's": -2.35, "change_in_the_work_function_eV": -0.92, "adatom's_rough_share_of_the_motion_along_the_path": 0.92, "atoms_around_the_adatom_A": "V 0.00 0.00 0.00; Co 0.28 1.36 -1.73; Co -1.04 -0.94 -1.73; Co 1.52 -0.88 -1.67; Co -2.24 1.29 -1.69; Co 2.77 1.30 -1.70; Co 0.26 -3.06 -1.71; Co -1.01 0.58 -3.71; Co -1.00 3.48 -1.73; Co -3.52 -0.88 -1.73; Co 1.52 0.57 -3.71; Co 0.26 -1.61 -3.71; Co 1.52 3.48 -1.73; Co -2.26 -3.06 -1.73"}, "other site 1": {"energy_over_the_lowest_site_eV": 0.222, "place": "an fcc hollow (above no atom of the second layer)", "nearest_neighbours_A": "3 Co at 2.27", "height_over_the_clean_slab's_outermost_atom_A": 1.74, "most_displaced_atom_of_the_slab": "Co, by 0.05 Å", "adatom's_Bader_charge_e": 0.66, "adatom's_Hirshfeld_moment_muB_along_the_top_layer's": -2.36, "change_in_the_work_function_eV": -0.92, "atoms_around_the_adatom_A": "V 0.00 0.00 0.00; Co 0.00 1.50 -1.71; Co 1.30 -0.75 -1.71; Co -1.30 -0.75 -1.71; Co -2.51 1.45 -1.71; Co 0.00 -2.90 -1.71; Co 2.51 1.45 -1.71; Co -1.26 0.73 -3.72; Co 1.26 0.73 -3.72; Co 0.00 -1.46 -3.72"}}, "clean_surface": {"work_function_eV": {"RPBE": 4.82, "r²SCAN+rVV10": 5.2}, "top_layer's_d_band_centre_from_the_Fermi_level_eV": {"RPBE": {"Co": -1.34}}, "largest_Hirshfeld_moment_of_an_atom_muB": {"RPBE": 1.76, "r²SCAN+rVV10": 1.86}}, "free_atom": {"moment_muB": {"RPBE": 5.0, "r²SCAN+rVV10": 5.0}, "note": "Each is that method's lowest state, while the real atom has 3 unpaired electrons (by ASE's table)."}, "run_times": ["r²SCAN+rVV10 relaxation of a bulk metal in the DFT code (1 atoms): 13 s on 8 vCPUs (AMD EPYC).", "r²SCAN+rVV10 relaxation of a clean slab (64 atoms): 470 s on 16 vCPUs (AMD EPYC).", "RPBE relaxation of a bulk metal in the DFT code (1 atoms): 6 s on 8 vCPUs (AMD EPYC).", "RPBE relaxation of a clean slab, 2 runs (64 atoms): 52 to 285 s each on 16 vCPUs (Intel Xeon).", "search for sites and paths on the learned potential PET-OMat-S v1.0.0 (65 atoms): 97 s on 8 vCPUs (Intel Xeon).", "RPBE single points that steer the search in the DFT code, 3 runs (65 atoms): 14 to 31 s each on one H100.", "search for sites and paths on the learned potential PET-OMat-S v1.0.0, corrected to the DFT points so far, 2 runs (65 atoms): 124 to 135 s each on 8 vCPUs (AMD EPYC).", "RPBE points that settle a minimum, and its search for lower states, in the DFT code, 2 runs (65 atoms): 30 to 33 s each on one H100.", "RPBE points that settle a saddle, and its search for lower states, in the DFT code (65 atoms): 57 s on one H100.", "RPBE single point of a clean slab, with the search for lower states, in the DFT code (64 atoms): 154 s on 16 vCPUs (AMD EPYC).", "RPBE states of a free atom in the DFT code (1 atoms): 31 s on 8 vCPUs (AMD EPYC).", "RPBE single points for the adatom's vibrations in the DFT code, 2 runs (65 atoms): 26 to 27 s each on one H100.", "r²SCAN+rVV10 single point of a clean slab, with the search for lower states, in the DFT code (64 atoms): 532 s on 16 vCPUs (Intel Xeon).", "r²SCAN+rVV10 states of a free atom in the DFT code (1 atoms): 96 s on 8 vCPUs (AMD EPYC).", "r²SCAN+rVV10 points that settle a minimum, and its search for lower states, in the DFT code, 2 runs (65 atoms): 57 to 64 s each on one H100.", "r²SCAN+rVV10 points that settle a saddle, and its search for lower states, in the DFT code (65 atoms): 49 s on one H100."]}